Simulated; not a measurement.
{"series": "NiCl2* → NiCl* + Cl* on NiSi(111)", "what_changes": "the layer that covers the face", "about": "These values are gathered from the members' own records, and the series may have further members that aren't given here. A pair of members is compared in the methods that have both. The methods disagree on it if two put it in opposite orders, each by more than any stated margin, and it's otherwise too close to tell if one is within that margin. Signs are counted likewise. A percentage is null where the mean size is within the margin. Agreement between methods doesn't show that they're right.", "quantities": [{"quantity": "the top above the free molecule, in eV", "methods_and_checks": ["Plane-wave PAW DFT. rev-vdW-DF2 made the structures and vibrations, from starts that learned potentials proposed, and r²SCAN+rVV10, optB88-vdW and RPBE are single points on those structures. optB88-vdW is close kin to rev-vdW-DF2, so their agreement shows little. RPBE has no dispersion, so it binds large fragments too weakly, to the slab and to each other. A star marks what is adsorbed. Energies are electronic, with no zero-point energy unless they say so. PET-MAD ran with D3 dispersion. A covered cell keeps its whole layer, and no barrier to getting through that is counted. Against 15 barriers of small molecules on Ru, Rh, Ir and NiAl, derived from measurements (three are those of functionals that match molecular beams, one of them RPBE), the mean absolute error was 0.41 eV (46% of the mean size) in rev-vdW-DF2, 0.50 (55%) in r²SCAN+rVV10, 0.35 (39%) in optB88-vdW and 0.16 (18%) in RPBE. On average rev-vdW-DF2 put the 7 from the gas 0.56 eV (77%) too low, the 5 splittings on the surface 0.29 eV (31%) too low and the 3 recombinations 0.28 eV (22%) too high. In rev-vdW-DF2, 29 differences between them of over 0.2 eV (0.87 on average) were 58% off, and 86% had the right sign. So rev-vdW-DF2 missed our pass mark (0.2 eV and 25%, with differences under 50% off and 85% right in sign). RPBE met it. Trends between faces are barely tested. No measured case had a halogen, a precursor or a large ligand, or was on Mo or a silicide. That check is of clean faces. Among spectators only two values were checked, water's binding among O on Ru and CO's barrier to burning among O on Rh (with 0.44 of a layer, against the measured 0.5), and the mean absolute error was 0.18 eV (20% of the mean size) in rev-vdW-DF2, 0.33 (37%) in r²SCAN+rVV10, 0.18 (21%) in optB88-vdW and 0.27 (30%) in RPBE. These are too few for a pass."], "members": [{"member": "none", "rev-vdW-DF2": -3.94, "r²SCAN+rVV10": -3.8, "optB88-vdW": -3.82, "RPBE": -2.77}, {"member": "H*, 3 in the cell, or 2.6 a nm²", "note": "Its own record lists doubts. ", "rev-vdW-DF2": -3.47, "r²SCAN+rVV10": -3.27, "optB88-vdW": -3.37, "RPBE": -2.22}, {"member": "Si*, 3 in the cell, or 2.6 a nm²", "note": "Its own record lists doubts.", "rev-vdW-DF2": -3.4, "r²SCAN+rVV10": -3.19, "optB88-vdW": -3.31, "RPBE": -2.17}, {"member": "N(CH3)2*, 4 in the cell, or 3.5 a nm²", "note": "Its own record lists doubts. ", "rev-vdW-DF2": -2.9, "r²SCAN+rVV10": -2.65, "optB88-vdW": -2.87, "RPBE": -1.09}, {"member": "CH3*, 6 in the cell, or 5.2 a nm²", "note": "Its own record lists doubts. ", "rev-vdW-DF2": -2.59, "r²SCAN+rVV10": -2.23, "optB88-vdW": -2.57, "RPBE": -1.13}, {"member": "I*, 6 in the cell, or 5.2 a nm²", "note": "The saddle's mode hardly changes the reacting Ni–Cl distance, so it's mainly another motion, such as a turn, a slide or an approach to the slab. Its own record lists doubts. ", "rev-vdW-DF2": -2.46, "r²SCAN+rVV10": -2.24, "optB88-vdW": -2.3, "RPBE": -0.76}, {"member": "Cl*, 8 in the cell, or 6.9 a nm²", "note": "Its own record lists doubts. ", "rev-vdW-DF2": -1.94, "r²SCAN+rVV10": -1.73, "optB88-vdW": -1.86, "RPBE": -0.22}, {"member": "Ni*, 9 in the cell, or 7.8 a nm²", "note": "Its own record lists doubts.", "rev-vdW-DF2": -4.21, "r²SCAN+rVV10": -4.16, "optB88-vdW": -4.17, "RPBE": -3.02}], "agreement": {"margin": 0.05, "all methods but RPBE": {"on_each_member's_sign": {"agree": 8, "disagree": 0}, "on_each_pair's_order": {"agree": 27, "disagree": 0, "too_close_to_tell": 1}}, "all methods": {"on_each_member's_sign": {"agree": 8, "disagree": 0}, "on_each_pair's_order": {"agree": 25, "disagree": 0, "too_close_to_tell": 3}}, "r²SCAN+rVV10 against rev-vdW-DF2": {"on_each_member's_sign": {"agree": 8, "disagree": 0}, "on_each_pair's_order": {"agree": 27, "disagree": 0, "too_close_to_tell": 1}, "mean_difference": 0.205, "mean_absolute_difference_as_percent_of_the_mean_size": 6.6, "mean_absolute_difference_in_changes_between_members_as_percent_of_their_mean_size": 10.5}, "optB88-vdW against rev-vdW-DF2": {"on_each_member's_sign": {"agree": 8, "disagree": 0}, "on_each_pair's_order": {"agree": 28, "disagree": 0}, "mean_difference": 0.08, "mean_absolute_difference_as_percent_of_the_mean_size": 2.6, "mean_absolute_difference_in_changes_between_members_as_percent_of_their_mean_size": 6.1}, "RPBE against rev-vdW-DF2": {"on_each_member's_sign": {"agree": 8, "disagree": 0}, "on_each_pair's_order": {"agree": 26, "disagree": 0, "too_close_to_tell": 2}, "mean_difference": 1.44, "mean_absolute_difference_as_percent_of_the_mean_size": 46.3, "mean_absolute_difference_in_changes_between_members_as_percent_of_their_mean_size": 33.1}}}]}